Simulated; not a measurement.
{"formula": "AgPtH2Cl8", "space_group": "C2/m", "property": "Bader charges", "method": {"name": "r²SCAN+rVV10, with Bader's analysis of the density", "program": "our DFT code", "known_error": "In our tests on over 100 crystals, our DFT code's and VASP's mean charges of an element differed by 0.01 e in the median, and by about 0.3 e at most, in perchlorates, where our DFT code's match a calculation with all the electrons."}, "notes": ["Sites are numbered by element in the order of the structure's list, and are given only where an element's atoms differ by 0.05 e or more.", "A Bader charge is not an oxidation state: in a salt it's usually smaller, and in an alloy it also counts how the atoms share the space.", "Our own script averages the atoms' charges, and gives any maximum of the density on a bond between two like atoms of a non-metal or metalloid to those atoms.", "The values leave out spin–orbit coupling.", "The remaining notes are on the crystal's structure and ground state.", "Without a U, the gap in r²SCAN+rVV10 of a compound with moments on an open d shell can be several times too narrow.", "r²SCAN+rVV10 can choose the wrong magnetic order, or give one to a crystal that really has none."], "structure": {"cell": {"a": 9.623, "b": 7.772, "c": 7.045, "beta": 91.72}, "sites": [["Ag", "2a", 0, 0, 0], ["Pt", "2c", 0, 0, 0.5], ["H", "4i", 0.2855, 0, 0.8002], ["Cl", "4i", 0.2428, 0, 0.5053], ["Cl", "4i", 0.3008, 0, 0.9873], ["Cl", "8j", 0.0016, 0.2105, 0.7348]], "relaxed_in": "r²SCAN+rVV10", "starting_structure": "a calculated one from the Alexandria database"}, "values": {"mean_charges_e": {"Ag": 0.86, "Pt": 1.08, "H": 0.38, "Cl": -0.34}, "charges_of_unlike_sites_e": {"Cl1": -0.39, "Cl2": -0.38, "Cl3": -0.29}, "mean_basin_volumes_Å3": {"Ag": 16.9, "Pt": 14.2, "H": 3.3, "Cl": 28.1}}, "ground_state": {"method": "r²SCAN+rVV10", "program": "our DFT code", "energy_above_hull_meV_per_atom": 10, "magnetic_order": "antiferromagnetic"}, "notes_on_the_results": {"notes": ["The remaining notes are on the crystal's structure and ground state.", "The crystal's relaxation began in space group P-1 with 12 atoms in the primitive cell, and ended within 0.03 Å of the higher symmetry of space group C2/m."]}, "run_times": {"this_property": ["Our DFT code, r²SCAN+rVV10 single point with Bader charges (24 atoms, 192 k-points, spin-polarised): 97 s on 16 vCPUs (Intel Xeon)."]}}